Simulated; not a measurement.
{"series": "adsorption of a growth species, as the reaction changes (crystal: InN; face: (0001)-2×2 with N adatoms; cover: H)", "what_changes": "the reaction", "about": "These values are gathered from the members' own records, and the series may have further members that aren't given here. A pair of members is compared in the methods that have both. The methods disagree on it if two put it in opposite orders, each by more than any stated margin, and it's otherwise too close to tell if one is within that margin. Signs are counted likewise. A percentage is null where the mean size is within the margin. Agreement between methods doesn't show that they're right.", "quantities": [{"quantity": "the adsorption energy, in eV", "methods_and_checks": ["Plane-wave PAW DFT on slabs in the DFT code, with no zero-point terms. A learned potential proposed the structures, r²SCAN+rVV10 converged them, and any other method is a single point on those. This sort of step hasn't been checked against measurements. Where 17 of our saddles' energies from the gas were set against experiments, mostly for small molecules on silicon and metals, r²SCAN+rVV10 was off by 0.38 eV on average (70% of their mean size), and too low in 16. On the same structures the error was 0.30 eV (55%) in rev-vdW-DF2, 0.28 eV (51%) in RPBE. RPBE has no dispersion term, so can put a state that dispersion binds, as it does a large adsorbed molecule, far too high. The methods' agreement is therefore also counted without it."], "members": [{"member": "AlCH₃(g) → AlCH₃*", "note": "Its own record lists a doubt. It opens a bond of the surface's as it binds.", "r²SCAN+rVV10": -3.55, "HSE06-D3(BJ)": -3.62, "rev-vdW-DF2": -3.12, "RPBE": -2.76}, {"member": "GaCH₃(g) → GaCH₃*", "note": "Its own record lists a doubt. It opens a bond of the surface's as it binds.", "r²SCAN+rVV10": -2.64, "HSE06-D3(BJ)": -2.71, "rev-vdW-DF2": -2.2, "RPBE": -1.75}, {"member": "GaCl(g) → GaCl*", "note": "Its own record lists a doubt. It opens a bond of the surface's as it binds.", "r²SCAN+rVV10": -1.88, "HSE06-D3(BJ)": -1.99, "rev-vdW-DF2": -1.41, "RPBE": -0.99}, {"member": "GaH(g) → GaH*", "note": "Its own record lists a doubt. It opens a bond of the surface's as it binds.", "r²SCAN+rVV10": -2.7, "HSE06-D3(BJ)": -2.75, "rev-vdW-DF2": -2.24, "RPBE": -1.84}, {"member": "InCH₃(g) → InCH₃*", "note": "Its own record lists a doubt. It opens a bond of the surface's as it binds.", "r²SCAN+rVV10": -2.14, "HSE06-D3(BJ)": -2.25, "rev-vdW-DF2": -1.77, "RPBE": -1.26}], "agreement": {"margin": 0.03, "all methods but RPBE": {"on_each_member's_sign": {"agree": 5, "disagree": 0}, "on_each_pair's_order": {"agree": 10, "disagree": 0}}, "all methods": {"on_each_member's_sign": {"agree": 5, "disagree": 0}, "on_each_pair's_order": {"agree": 10, "disagree": 0}}, "HSE06-D3(BJ) against r²SCAN+rVV10": {"on_each_member's_sign": {"agree": 5, "disagree": 0}, "on_each_pair's_order": {"agree": 10, "disagree": 0}, "mean_difference": -0.082, "mean_absolute_difference_as_percent_of_the_mean_size": 3.2, "mean_absolute_difference_in_changes_between_members_as_percent_of_their_mean_size": 4.1}, "rev-vdW-DF2 against r²SCAN+rVV10": {"on_each_member's_sign": {"agree": 5, "disagree": 0}, "on_each_pair's_order": {"agree": 10, "disagree": 0}, "mean_difference": 0.434, "mean_absolute_difference_as_percent_of_the_mean_size": 16.8, "mean_absolute_difference_in_changes_between_members_as_percent_of_their_mean_size": 5.9}, "RPBE against r²SCAN+rVV10": {"on_each_member's_sign": {"agree": 5, "disagree": 0}, "on_each_pair's_order": {"agree": 10, "disagree": 0}, "mean_difference": 0.862, "mean_absolute_difference_as_percent_of_the_mean_size": 33.4, "mean_absolute_difference_in_changes_between_members_as_percent_of_their_mean_size": 5.9}}}]}